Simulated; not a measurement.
{"formula": "ZnTeO4", "space_group": "Pnc2", "property": "orbital make-up of the electronic states", "method": {"name": "r²SCAN, with Löwdin's projections of the states", "program": "our DFT code", "known_error": "In our tests on 61 crystals, our DFT code and VASP agreed within 0.05 eV on a centre and 1 point on a share nine times in ten, but another choice of orbitals often changes a share by 10 to 60% of itself, and typically moves a centre by 0.1 eV, or by 0.3 for an early metal's d and 0.7 for a metal's p."}, "notes": ["Our DFT code projects the states on free atoms' orbitals, made orthogonal by Löwdin's method, and our own script averages over energy, so counts and shares are approximate.", "A shell's centre is the mean energy of the middle 80% of its filled states, over all its element's atoms, and its marks are the means around their 10% and 90% points. Its count includes its share of the bonds, so a formally empty shell has one too.", "What a shell has below the lowest energy that is counted, as in the 2s bands of N, O and F, is left out, so its count can be short.", "In our tests against measurement (in arXiv:1505.05245 and arXiv:2007.11150), r²SCAN put the d states of Zn and Cd 1.6 to 3.2 eV too high.", "Energies are from the valence-band top, and states are counted down to −12 eV, or −17 for Zn 3d and Te 5s. A shell may have gaps between its marks, so its centre is a mean and needn't be a level. Weight in a distant band can pull a mark far out, and the centre too.", "The shares of the highest filled and the lowest empty state are means over any states that are degenerate with them. Those within 0.3 eV can differ, since a flatter band nearby can outweigh that state.", "The rest of the states lies in shells that aren't named, such as most elements' outer s, or in no orbital, as between the atoms. At the lowest empty state it is so large that the named shells are a poor description. Most metals' empty p shells aren't projected on, so their neighbours' counts and shares take in part of that weight.", "These states are calculated without spin–orbit coupling, which would split Te 5p.", "The remaining notes are on the crystal's structure and ground state.", "The gap of an oxide of Zn, Cd, In or tetravalent Sn in r²SCAN is often half the real one."], "structure": {"cell": {"a": 5.148, "b": 4.609, "c": 5.583}, "sites": [["Zn", "2a", 0, 0, 0], ["Te", "2b", 0.5, 0, 0.324], ["O", "4c", 0.1933, 0.2094, 0.2903], ["O", "4c", 0.3411, 0.7439, 0.5619]], "relaxed_in": "r²SCAN", "starting_structure": "a calculated one from the Alexandria database"}, "values": {"filled_shells": {"Zn 3d": {"electrons_per_atom": 9.9, "centre_eV": -4.21, "lower_mark_eV": -5.4, "upper_mark_eV": -2.1}, "Te 5s": {"electrons_per_atom": 0.7, "centre_eV": -10.32, "lower_mark_eV": -11.6, "upper_mark_eV": -6.4}, "Te 5p": {"electrons_per_atom": 1.3, "centre_eV": -6.21, "lower_mark_eV": -8.6, "upper_mark_eV": -3.1}, "O 2p": {"electrons_per_atom": 5.1, "centre_eV": -3.14, "lower_mark_eV": -7.0, "upper_mark_eV": -0.7}}, "shares_within_0.3_eV_of_the_valence_band_top_percent": {"O 2p": 82, "Zn 3d": 16, "Te 5p": 1, "the rest": 2}, "shares_within_0.3_eV_of_the_conduction_band_bottom_percent": {"O 2p": 35, "Te 5s": 28, "Zn 3d": 1, "the rest": 36}, "shares_of_the_highest_filled_state_percent": {"O 2p": 84, "Zn 3d": 14, "the rest": 1}, "shares_of_the_lowest_empty_state_percent": {"O 2p": 31, "Te 5s": 29, "the rest": 40}}, "ground_state": {"method": "r²SCAN", "program": "our DFT code", "energy_above_hull_meV_per_atom": 23, "magnetic_order": "none"}, "notes_on_the_results": {"notes": ["The remaining notes are on the crystal's structure and ground state.", "The crystal lies 23 meV per atom above another structure of this formula, one built by analogy with a form of CuTeO₄, in space group Pbcn."]}, "run_times": {"this_property": ["Our DFT code, r²SCAN single point with density of states (12 atoms, 150 k-points, 1,320-point k-mesh for the density of states): 20 s on 16 vCPUs (AMD EPYC)."]}}